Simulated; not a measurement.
{"formula": "Hf3ZrPt2", "space_group": "P4mm", "property": "plasma frequency and Fermi velocity", "method": {"name": "r²SCAN", "program": "The DFT code and BoltzTraP2 26.3.1", "known_error": "In our tests on 28 metals, its plasma frequencies missed the measured ones by 13% in the median and were mostly too high, most of all in the magnets Fe and FeSn, at 1.7 and 2.6 times the measured."}, "notes": ["BoltzTraP2 interpolated the bands from 424 irreducible k-points. The sums over the Fermi surface are at 300 K, without spin–orbit coupling. The plasma frequency is Drude's, unscreened. All electrons are taken to have one mean free path λ, which isn't calculated. Correlations that make electrons heavier are left out."], "values": {"plasma_frequency_eV": 5.01, "rms_fermi_velocity_1e5_m_per_s": 6.35, "resistivity_times_mean_free_path_1e-16_ohm_m2": 12.8, "lowest_plasma_frequency_eV": 4.47, "highest_plasma_frequency_eV": 5.26, "resistivity_times_mean_free_path_along_best_axis_1e-16_ohm_m2": 11.6, "resistivity_times_mean_free_path_along_worst_axis_1e-16_ohm_m2": 15.9}, "structure": {"cell": {"a": 3.323, "c": 10.551}, "sites": [["Hf", "1a", 0, 0, 0], ["Hf", "1a", 0, 0, 0.3111], ["Hf", "1b", 0.5, 0.5, 0.4959], ["Zr", "1b", 0.5, 0.5, 0.8115], ["Pt", "1a", 0, 0, 0.649], ["Pt", "1b", 0.5, 0.5, 0.1538]], "relaxed_in": "r²SCAN", "starting_structure": "a calculated one from the Open Quantum Materials Database"}, "ground_state": {"method": "r²SCAN", "program": "dft", "energy_above_hull_meV_per_atom": 47, "magnetic_order": "none"}, "notes_on_the_results": {"notes": ["The plasma frequency is 5.26 eV in the ab plane and 4.47 along c, with a root mean square of 5.01. On their own k-mesh, these sums have 0.46 states per eV and atom at the Fermi level.", "The resistivity times λ is 11.6 × 10⁻¹⁶ Ω m² in the ab plane and 15.9 along c, with a harmonic mean of 12.8.", "The remaining notes are on the crystal's structure and ground state.", "Another structure of this formula, one from Alexandria in space group Pmc2_1, lies 35 meV per atom below the crystal."]}, "run_times": {"this_property": ["r²SCAN single point with band energies, 2 runs (6 atoms, 392 k-points): 37 s (bands at 180 k-points) and 40 s (bands at 72 k-points) on 4 vCPUs (Intel Xeon).", "r²SCAN single point with band energies, 3 runs (6 atoms, 392 k-points): from 10 s (bands at 320 k-points) to 24 s (bands at 424 k-points) on 16 vCPUs, summing to 45 s.", "BoltzTraP2, band interpolation and Boltzmann transport, 3 runs (6 atoms): from 5 s (5 bands, 72 irreducible k-points) to 6 s (6 bands, 424 irreducible k-points) on 4 vCPUs (AMD EPYC), summing to 17 s.", "Together these used 18 vCPU-minutes."]}}